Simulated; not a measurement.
{"formula": "S", "space_group": "P3_221", "property": "orbital make-up of the electronic states", "method": {"name": "r²SCAN+rVV10, with Löwdin's projections of the states", "program": "our DFT code", "known_error": "In our tests on 61 crystals, our DFT code and VASP agreed within 0.05 eV on a centre and 1 point on a share nine times in ten, but another choice of orbitals often changes a share by 10 to 60% of itself, and typically moves a centre by 0.1 eV, or by 0.3 for an early metal's d and 0.7 for a metal's p."}, "notes": ["Our DFT code projects the states on free atoms' orbitals, made orthogonal by Löwdin's method, and our own script averages over energy, so counts and shares are approximate.", "A shell's centre is the mean energy of the middle 80% of its filled states, over all its element's atoms, and its marks are the means around their 10% and 90% points. Its count includes its share of the bonds, so a formally empty shell has one too.", "Energies are from the valence-band top, and states are counted down to −17 eV. A shell may have gaps between its marks, so its centre is a mean and needn't be a level. Weight in a distant band can pull a mark far out, and the centre too.", "The shares of the highest filled and the lowest empty state are means over any states that are degenerate with them. Those within 0.3 eV can differ, since a flatter band nearby can outweigh that state.", "The rest of the states lies in shells that aren't named, such as most elements' outer s, or in no orbital, as between the atoms.", "The remaining notes are on the crystal's structure and ground state.", "Another structure of this formula, a measured one (COD 9011362) in space group Fddd, made of separate S₈ molecules, lies 22 meV per atom below the crystal.", "The gap in r²SCAN+rVV10 is typically 20 to 30% too narrow, by our tests."], "values": {"filled_shells": {"S 3p": {"electrons_per_atom": 4.1, "centre_eV": -3.47, "lower_mark_eV": -9.0, "upper_mark_eV": -0.6}}, "shares_within_0.3_eV_of_the_valence_band_top_percent": {"S 3p": 95, "the rest": 5}, "shares_within_0.3_eV_of_the_conduction_band_bottom_percent": {"S 3p": 76, "the rest": 24}, "shares_of_the_highest_filled_state_percent": {"S 3p": 96, "the rest": 4}, "shares_of_the_lowest_empty_state_percent": {"S 3p": 74, "the rest": 26}}, "structure": {"cell": {"a": 7.526, "c": 4.368}, "sites": [["S", "3a", 0.1132, 0, "2/3"], ["S", "6c", 0.234, 0.6888, 0.0953]], "relaxed_in": "r²SCAN+rVV10", "starting_structure": "a calculated one from the Materials Project"}, "ground_state": {"method": "r²SCAN+rVV10", "program": "our DFT code", "energy_above_hull_meV_per_atom": 22, "magnetic_order": "none"}, "run_times": {"this_property": ["Our DFT code, r²SCAN+rVV10 single point with density of states (9 atoms, 96 k-points, 1,053-point k-mesh for the density of states): 14 s on 16 vCPUs (AMD EPYC)."]}}